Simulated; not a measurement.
{"formula": "Ca5Si3", "space_group": "I4/mcm", "property": "surface energy and work function", "of": {"face": "(1 0 1)", "terminations": ["Ca, with Ca at 0.28 Å and Si at 0.76 Å beneath it as cut", "Ca, with Si at 0.48 Å, Ca at 0.94 Å, Si at 1.41 Å, Ca at 1.89 Å and Si at 2.35 Å beneath it as cut"]}, "method": {"name": "r²SCAN on a slab", "program": "dft", "known_error": "In our r²SCAN tests, work functions were 0.2 eV too low on average and up to 0.7 (37 faces of 16 crystals), and five elements' mean surface energies within 21% of measurement; compounds' are untested."}, "notes": ["The surface stress is rough: in our test on one face of a metal, it went from 0.8 to 1.9 N/m with the mesh and the thickness.", "The cut breaks 17.3 Ca–Si (3.08 to 3.69 Å), 12.6 Ca–Ca (3.47 to 3.91 Å) and 1.6 Si–Si (2.42 Å) bonds per nm², for the two new faces together.", "The slab's two sides differ, so its energy and stress are their means, and any pair of numbers is in the order of the terminations.", "The slab is bare and stoichiometric. A learned potential (PET-OMat) chose its cut and starting positions, from which r²SCAN relaxed it, with its middle held. A reconstruction may have been missed, and no other thickness was tried."], "caution": "Some of these results are doubtful; see the notes after them.", "structure": {"cell": {"a": 7.644, "c": 14.757}, "sites": [["Ca", "4c", 0, 0, 0], ["Ca", "16l", 0.181, 0.681, 0.1391], ["Si", "4a", 0, 0, 0.25], ["Si", "8h", 0.3879, 0.8879, 0]], "relaxed_in": "r²SCAN", "starting_structure": "a measured one from the Crystallography Open Database", "slab": {"atoms": 32, "thickness_A": 13.6, "surface_cell": {"a": 7.64, "b": 9.15, "gamma": 114.7}}}, "values": {"mean_surface_energy_J_per_m2": 0.93, "work_function_eV": [2.57, 3.31], "mean_tensile_surface_stress_averaged_over_directions_N_per_m": 0.6, "outer_atoms_move_out_from_slab_middle_A": [{"Ca": -0.1}, {"Ca": -0.1}]}, "ground_state": {"method": "r²SCAN", "program": "dft", "energy_above_hull_meV_per_atom": 0, "magnetic_order": "none"}, "notes_on_the_results": {"notes": ["Relaxing moves Ca atoms by up to 1.0 Å, so the values are of a face that has rearranged, and may no longer end as it was cut.", "Another cut of this face gives 0.92 J/m²."]}, "run_times": {"this_property": ["The learned potential PET-OMat, first guess at the structure, which DFT may not use (16 atoms): 9 s on 4 vCPUs (AMD EPYC).", "The learned potential PET-OMat, screening and relaxations of candidate slabs, 3 runs (at most 112 atoms): from 57 s (1 face) to 5.7 min (14 faces) on 16 vCPUs (AMD EPYC), summing to 7.9 min.", "r²SCAN relaxation in a fixed cell, 6 runs (cell with vacuum): from 20 s (32 atoms, 25 k-points, 4 steps) to 2.1 min (32 atoms, 20 k-points, 10 steps) on 16 vCPUs (AMD EPYC), summing to 6.9 min.", "r²SCAN single point, 10 runs: from 26 s (16 atoms, 576 k-points) to 85 s (32 atoms, 240 k-points) on 16 vCPUs (AMD EPYC), summing to 9.2 min.", "Together these used 6.4 vCPU-hours.", "These runs were for 6 cuts of its faces together."]}}